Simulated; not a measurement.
{"series": "Co(tmeda)Cl2* + AlH3* → Co(tmeda)Cl* + AlH3Cl* (tmeda is tetramethylethylenediamine, C6H16N2), on the clean faces of conductors", "what_changes": "the face", "about": "These values are gathered from the members' own records, and the series may have further members that aren't given here. A pair of members is compared in the methods that have both. The methods disagree on it if two put it in opposite orders, each by more than any stated margin, and it's otherwise too close to tell if one is within that margin. Signs are counted likewise. A percentage is null where the mean size is within the margin. Agreement between methods doesn't show that they're right.", "quantities": [{"quantity": "the reaction's energy, in eV", "methods_and_checks": ["Plane-wave PAW DFT. rev-vdW-DF2 made the structures and vibrations, from starts that learned potentials proposed, and r²SCAN+rVV10, optB88-vdW and RPBE are single points on those structures. optB88-vdW is close kin to rev-vdW-DF2, so their agreement shows little, and RPBE has no dispersion, so it binds large fragments too weakly. A star marks what is adsorbed. Each fragment is alone in its cell on a clean face, where a film that grows is crowded and rough. Energies are electronic, with no zero-point energy unless they say so. Against 9 binding energies of H, O and small molecules on Ru, Rh and Ir, derived from measurements, the mean absolute error was 0.33 eV (29% of the mean size) in rev-vdW-DF2, 0.49 (43%) in r²SCAN+rVV10, 0.33 (29%) in optB88-vdW and 0.29 (25%) in RPBE. In rev-vdW-DF2, all of them were too strong. RPBE's error is mostly that of NH₃ and two alkanes, which it binds too weakly or not at all. In rev-vdW-DF2, 7 differences between them of over 0.2 eV (0.61 on average) were 25% off, and 100% had the right sign. So rev-vdW-DF2 missed our pass mark (0.2 eV and 25%, with differences under 50% off and 85% right in sign). Trends between faces are barely tested. No measured case had a halogen, a precursor or a large ligand, or was on Mo or a compound. In all 26 whole reactions that were checked against tabulated enthalpies (of metal halides, carbonyls and RuO₄), all four methods put the way from the gaseous precursor to the film too far uphill, by a mean 1.6 to 1.9 eV a molecule (47% to 57% of the mean size). Their spread doesn't show this error, and how it's shared among the steps is unknown."], "members": [{"member": "Co(0001)", "note": "Co(tmeda)Cl2* is 1.76 eV higher in rev-vdW-DF2 in the lowest pose found with no bond past the usual limit. Co(tmeda)Cl* has a pose 0.29 eV lower in rev-vdW-DF2 that counts as broken, though its Co–Cl distance is only 2.90 Å, so its energy depends on where a bond is taken to end.", "rev-vdW-DF2": -0.81, "r²SCAN+rVV10": -0.5, "optB88-vdW": -0.83, "RPBE": -1.18}, {"member": "CoAl(110)", "note": "Co(tmeda)Cl2* has a moment, but r²SCAN+rVV10 would make the whole slab a magnet. So that method ran without spin, and its energy includes rev-vdW-DF2's change with spin, of -0.65 eV. Co(tmeda)Cl2* has a moment in RPBE that differs from rev-vdW-DF2's by over 2 μB, so that energy may include the slab's own magnetism. Co(tmeda)Cl* has a moment, but r²SCAN+rVV10 would make the whole slab a magnet. So that method ran without spin, and its energy includes rev-vdW-DF2's change with spin, of -0.22 eV.", "rev-vdW-DF2": -0.78, "optB88-vdW": -0.84, "RPBE": -0.83}]}]}